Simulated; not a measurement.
{"formula": "SrSeO3", "space_group": "P2_1/m", "property": "effective masses", "method": {"name": "r²SCAN without spin–orbit coupling or phonons, as the bare bands' conductivity masses, averaged over each edge's carriers at 300 K", "program": "The DFT code and BoltzTraP2 26.3.1", "known_error": "In our tests against HSE06 with spin–orbit coupling, r²SCAN's mean masses were 8% off for the electrons of 12 semiconductors and 13% off for the holes of nine, which were mostly too light."}, "notes": ["A carrier's mass is the harmonic mean over directions.", "The distance to the next band is the least at one k-point, among the states within 0.1 eV of the edge.", "Coordinates of k are in the reciprocal axes of the conventional cell.", "The remaining notes are on the crystal's structure and ground state.", "The gap in r²SCAN is typically 20 to 30% too narrow, by our tests."], "values": {"electron_mass_mₑ": 1.7, "electron_masses_by_direction_mₑ": {"at 5° from the normal to the bc plane": 1.1, "along b": 1.7, "at 5° from c": 3.7}, "electron_density_of_states_mass_mₑ": 2.8, "effective_density_of_conduction_states_at_300_K_per_cm3": 1.1e+20, "conduction_bottom_at": "near k = (0.5, 0.25, −0.5)", "distance_to_the_next_conduction_band_eV": 0.51, "hole_mass_mₑ": 2.3, "hole_masses_by_direction_mₑ": {"along a": 1.2, "normal to the ab plane": 4.0, "along b": 5.7}, "hole_density_of_states_mass_mₑ": 4.3, "effective_density_of_valence_states_at_300_K_per_cm3": 2.3e+20, "valence_top_at": "near k = (0.5, 0.25, −0.5)", "distance_to_the_next_valence_band_eV": 0.0}, "structure": {"cell": {"a": 4.469, "b": 5.477, "c": 6.551, "beta": 107.27}, "sites": [["Sr", "2e", 0.1566, 0.25, 0.3], ["Se", "2e", 0.4327, 0.25, 0.8423], ["O", "2e", 0.8277, 0.25, 0.8901], ["O", "4f", 0.3221, 0.0104, 0.6708]], "relaxed_in": "r²SCAN", "starting_structure": "a measured one from the Crystallography Open Database"}, "ground_state": {"method": "r²SCAN", "program": "dft", "energy_above_hull_meV_per_atom": 0, "magnetic_order": "none"}, "run_times": {"this_property": ["r²SCAN single point with band energies, 2 runs (10 atoms, 60 k-points): 4 s (bands at 1 k-point) and 19 s (bands at 105 k-points) on 4 vCPUs (AMD EPYC).", "r²SCAN single point with band energies, 4 runs (10 atoms, 60 k-points): from 5 s (bands at 259 k-points) to 15 s (bands at 320 k-points) on 16 vCPUs (AMD EPYC), summing to 40 s.", "BoltzTraP2, band interpolation and Boltzmann transport (10 atoms, 4 bands, 616 irreducible k-points): 5 s on 4 vCPUs (AMD EPYC).", "Together these used 13 vCPU-minutes."]}}